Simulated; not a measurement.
{"formula": "Pd8PtGe2", "space_group": "C2/m", "property": "electric field gradients and quadrupole couplings", "method": {"name": "r²SCAN", "program": "our DFT code", "known_error": "These runs use's own PAW data, which differ from the ground state's."}, "notes": ["The gradients are for atoms at rest. Vzz is the tensor's principal value of largest size. A coupling is the size of eQVzz/h, for the isotope's tabulated quadrupole moment Q (Stone, IAEA, INDC(NDS)-0833, 2021). A site's number counts its element's sites in the structure's order.", "Spin–orbit coupling is left out, which can move the gradients at and beside Pt. In our tests it moved some heavy elements' by next to nothing, and Bi's in Bi₂Se₃ by over half.", "We haven't compared a gradient at Pt with measurement, so the known error doesn't cover it."], "caution": "Some of these results are doubtful; see the notes after them.", "structure": {"cell": {"a": 13.974, "b": 4.01, "c": 6.406, "beta": 113.07}, "sites": [["Pd", "4i", 0.1013, 0, 0.4692], ["Pd", "4i", 0.1761, 0, 0.9347], ["Pd", "4i", 0.3343, 0, 0.7545], ["Pd", "4i", 0.4626, 0, 0.2585], ["Pt", "2a", 0, 0, 0], ["Ge", "4i", 0.299, 0, 0.3286]], "relaxed_in": "r²SCAN", "starting_structure": "a calculated one from the Alexandria database"}, "values": {"sites": {"Pd1": {"Vzz_1e21_V_per_m2": -3.47, "asymmetry": 0.57, "isotope": "105Pd", "quadrupole_coupling_size_MHz": 55.3, "highest_NQR_line_MHz": 15.7}, "Pd2": {"Vzz_1e21_V_per_m2": 2.18, "asymmetry": 0.23, "isotope": "105Pd", "quadrupole_coupling_size_MHz": 34.8, "highest_NQR_line_MHz": 10.3}, "Pd3": {"Vzz_1e21_V_per_m2": -2.23, "asymmetry": 0.85, "isotope": "105Pd", "quadrupole_coupling_size_MHz": 35.6, "highest_NQR_line_MHz": 9.63}, "Pd4": {"Vzz_1e21_V_per_m2": 4.6, "asymmetry": 0.51, "isotope": "105Pd", "quadrupole_coupling_size_MHz": 73.4, "highest_NQR_line_MHz": 21.0}, "Pt": {"Vzz_1e21_V_per_m2": -3.29, "asymmetry": 0.38, "Vzz_axis": "at 67° to its shortest bond (to Pd)"}, "Ge": {"Vzz_1e21_V_per_m2": 5.57, "asymmetry": 0.53, "isotope": "73Ge", "quadrupole_coupling_size_MHz": 26.4, "highest_NQR_line_MHz": 4.29}}}, "ground_state": {"method": "r²SCAN", "program": "our DFT code", "energy_above_hull_meV_per_atom": 35, "magnetic_order": "none"}, "notes_on_the_results": {"notes": ["At Pt, a coarser mesh of k-points changes the gradient by 13%.", "By Löwdin's projections in our DFT code, Pt's d orbitals hold 9.05 electrons, and dxy + dx²−y² − (dxz + dyz)/2 − dz² is +0.03, with z along the axis of Vzz. These counts move charge from anions to cations, so they compare only between sites with like neighbours, and to about 0.03 electron. A positive imbalance makes Vzz more positive, but uneven p orbitals, which aren't counted, often outweigh it.", "The gradient at Pd1, Pd2, Pd3, Pd4 and Pt is what is left of large parts that cancel. In our repeats of gradients over 0.3 × 10²¹ V/m² that passed our other checks, our DFT code's and VASP's sizes differed by over a quarter at 3 of 36 sites of Pd.", "At Pd1, Pd2, Pd3, Pd4 and Ge, a coarser mesh of k-points may change the gradient by up to a quarter, or by 0.04 × 10²¹ V/m² where it is small.", "Where the asymmetry is near 1, Vzz's sign and axis say little."]}, "run_times": {"this_property": ["Our DFT code, r²SCAN single point with electric field gradients (11 atoms, 1,250 k-points): 33 s on 16 vCPUs (Intel Xeon).", "Our DFT code, r²SCAN single point with electric field gradients on a coarser k-mesh as a check (11 atoms, 540 k-points): 79 s on 4 vCPUs (Intel Xeon).", "Our DFT code, r²SCAN single point (11 atoms, 540 k-points): 24 s on 16 vCPUs (AMD EPYC).", "Together these used 20 vCPU-minutes."]}}